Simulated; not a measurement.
{"formula": "K2CaTa2O7", "space_group": "I4/mmm", "property": "spin–orbit splittings at the band edges", "method": {"name": "r²SCAN with spin–orbit coupling", "program": "dft", "known_error": "In our tests on 11 semiconductors with no atom heavier than tellurium, r²SCAN's split-off energies were typically 5% under the measured ones (in Carrier and Wei, arXiv:cond-mat/0403409), while its gaps are usually too narrow, and its spin splittings have had only one test against measurement (Sakano et al., arXiv:1205.3005)."}, "notes": ["The bands, and so the gap, were made self-consistent with spin–orbit coupling, with no atom moved.", "The crystal has an inversion, which with time reversal keeps every level twofold, so no band's spins are split.", "Coordinates of k are in the reciprocal axes of the conventional cell.", "The remaining notes are on the crystal's structure and ground state.", "The gap in r²SCAN is typically 20 to 30% too narrow, by our tests."], "structure": {"cell": {"a": 3.958, "c": 21.664}, "sites": [["K", "4e", 0, 0, 0.1932], ["Ca", "2a", 0, 0, 0], ["Ta", "4e", 0, 0, 0.4048], ["O", "2b", 0, 0, 0.5], ["O", "4e", 0, 0, 0.319], ["O", "8g", 0, 0.5, 0.0851]], "relaxed_in": "r²SCAN", "starting_structure": "a calculated one, made by putting other elements into a structure from the Materials Project or the Crystallography Open Database and relaxing it with the learned potential PET-OMat"}, "values": {"r²SCAN_gap_without_the_coupling_eV": 2.59, "r²SCAN_gap_with_the_coupling_eV": 2.58, "valence_top_at": "zone-boundary point k = (0.5, 0.5, 0)", "conduction_bottom_at": "Γ", "valence_spin_splitting_meV": 0, "valence_spin_splitting_coefficient_α_eV_Å": 0, "conduction_spin_splitting_meV": 0, "conduction_spin_splitting_coefficient_α_eV_Å": 0}, "ground_state": {"method": "r²SCAN", "program": "dft", "energy_above_hull_meV_per_atom": 9, "magnetic_order": "none"}, "notes_on_the_results": {"notes": ["Without the coupling, neither edge is a threefold level that lies clear of the other bands, so no split-off energy is given."]}, "run_times": {"this_property": ["r²SCAN+SOC single point with band energies (12 atoms, 64 k-points, with a search for the band edges over many further k-points): 7 s on 16 vCPUs (AMD EPYC)."]}}